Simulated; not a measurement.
{"formula": "ZnGa2TeSe3", "space_group": "P1", "property": "lattice thermal conductivity", "of": {"temperature_K": 300}, "method": {"name": "the phonons' Boltzmann equation with three-phonon, four-phonon and isotope scattering, and wave-like tunnelling between branches, on forces from r²SCAN+rVV10", "program": "The DFT code, phono3py 4.13 and FourPhonon 1.3, with our own scripts for the force constants", "known_error": "In our test of r²SCAN near 300 K on 44 crystals that are bonded in three dimensions, it lay typically 13% above single crystals' measured values and 50% above polycrystals', and one in ten was off by a factor of 2."}, "notes": ["Te and Se are ordered here on sites with like surroundings, over which a real sample may mix them at random. The conductivity is the ordered model's. Scattering by disorder is left out, so the disordered alloy's may be several times lower, above all where it mixes unlike masses.", "The conductivity is a mean over directions, for the perfect lattice as it is at 0 K, whether or not that survives to this temperature.", "The force constants were fitted to the forces in 296 randomly displaced supercells, with Born charges found by perturbation theory with r²SCAN.", "The strongest bonds set the cubic forces' share, which says little of a loosely held atom.", "The carriers' medians are weighted by the heat that each mode carries, and that of the free path needn't be the product of the other two. These medians follow whichever modes still carry the heat, so more scattering can raise them.", "Branches are counted from the lowest at each wavevector.", "The phonons' mesh has 1,573 wavevectors, and a listed mode's share of the heat is that of all its equivalent wavevectors together. The modes nearest Γ also stand for the longer waves that the mesh misses, so their shares, and those of the lowest frequencies, depend on the mesh.", "Tunnelling between branches is in the conductivity, and is left out of the shares of the heat and of the medians.", "The grains' walls are taken to scatter every phonon. The values by axis within one grain include tunnelling.", "An element's sites are numbered in the order in which the structure lists them.", "Wavevectors q are in the reciprocal axes of the conventional cell.", "The values leave out spin–orbit coupling.", "The remaining notes are on the crystal's structure and ground state.", "The gap in r²SCAN+rVV10 is typically 20 to 30% too narrow, by our tests.", "With spin–orbit coupling a gap in r²SCAN+rVV10 is usually too narrow, so it needn't be nearer the real one than the gap without."], "values": {"conductivity_W_per_m_K": 7.5, "conductivity_by_axis_W_per_m_K": {"a": 7.0, "b": 6.9, "c": 8.4}, "principal_conductivities_W_per_m_K": [6.8, 7.0, 8.7], "isotopically_pure_conductivity_W_per_m_K": 7.7, "conductivity_in_100_nm_grains_W_per_m_K": 3.8, "conductivity_by_axis_within_one_100_nm_grain_W_per_m_K": {"a": 3.6, "b": 3.6, "c": 4.3}, "frequency_below_which_heat_is_carried_in_100_nm_grains_cm-1": {"50%": 48, "90%": 86}, "percent_of_heat_by_the_lowest_three_branches_in_100_nm_grains": 78, "lattice_thermal_diffusivity_mm2_per_s": 4.8, "isochoric_heat_capacity_MJ_per_m3_K": 1.55, "heat_carriers": {"median_free_path_nm": 96, "median_speed_km_per_s": 2.1, "median_lifetime_ps": 42, "percent_of_heat_capacity_that_carries_half_the_heat": 1.3}, "frequency_below_which_heat_is_carried_cm-1": {"50%": 39, "90%": 72}, "percent_of_heat_by_frequency_cm-1": {"0 to 20": 17, "20 to 30": 17, "30 to 40": 18, "40 to 50": 18, "50 to 60": 13, "60 to 70": 6, "70 to 80": 3, "80 to 90": 3, "over 90": 4}, "percent_of_heat_by_branch": {"1": 35, "2": 28, "3": 24, "4": 2, "5": 2, "6": 2, "7 to 21": 5}, "modes_that_carry_the_most_heat": [{"branch": 1, "at": "q = (1/13, 0, 0)", "equivalent_wavevectors": 2, "frequency_cm-1": 10, "speed_km_per_s": 2.6, "lifetime_ps": 340, "percent_of_heat": 1.5}, {"branch": 3, "at": "q = (0, 0, 1/11)", "equivalent_wavevectors": 2, "frequency_cm-1": 20, "speed_km_per_s": 3.7, "lifetime_ps": 140, "percent_of_heat": 1.4}, {"branch": 3, "at": "q = (1/13, 0, 0)", "equivalent_wavevectors": 2, "frequency_cm-1": 19, "speed_km_per_s": 3.7, "lifetime_ps": 150, "percent_of_heat": 1.4}, {"branch": 3, "at": "q = (0, 1/11, 0)", "equivalent_wavevectors": 2, "frequency_cm-1": 22, "speed_km_per_s": 3.6, "lifetime_ps": 120, "percent_of_heat": 1.3}, {"branch": 1, "at": "q = (0, 1/11, 0)", "equivalent_wavevectors": 2, "frequency_cm-1": 12, "speed_km_per_s": 2.7, "lifetime_ps": 220, "percent_of_heat": 1.2}, {"branch": 1, "at": "q = (0, 0, 1/11)", "equivalent_wavevectors": 2, "frequency_cm-1": 14, "speed_km_per_s": 2.6, "lifetime_ps": 240, "percent_of_heat": 1.1}, {"branch": 3, "at": "q = (1/13, 0, −1/11)", "equivalent_wavevectors": 2, "frequency_cm-1": 23, "speed_km_per_s": 4.1, "lifetime_ps": 86, "percent_of_heat": 1.0}, {"branch": 1, "at": "q = (0, 1/11, −1/11)", "equivalent_wavevectors": 2, "frequency_cm-1": 11, "speed_km_per_s": 2.3, "lifetime_ps": 250, "percent_of_heat": 1.0}], "heat_capacity_weighted_anharmonic_linewidth_percent_of_frequency": 0.76, "cubic_forces_at_classical_thermal_displacements_percent_of_harmonic": 18, "four_phonon_percent_of_heat_carrying_phonons_scattering": 8, "tunnelling_percent_of_conductivity": 1}, "structure": {"cell": {"a": 5.637, "b": 5.667, "c": 6.764, "alpha": 113.46, "beta": 113.7, "gamma": 91.03}, "sites": [["Zn", "1a", 0, 0, 0], ["Ga", "1a", 0.5183, 0.486, 0.0026], ["Ga", "1a", 0.7764, 0.2599, 0.5149], ["Te", "1a", 0.3804, 0.8599, 0.284], ["Se", "1a", 0.1441, 0.1124, 0.7433], ["Se", "1a", 0.6214, 0.6186, 0.7418], ["Se", "1a", 0.9036, 0.3896, 0.2647]], "relaxed_in": "r²SCAN+rVV10", "starting_structure": "a calculated one from the Open Quantum Materials Database"}, "ground_state": {"method": "r²SCAN+rVV10", "program": "dft", "energy_above_hull_meV_per_atom": 13, "magnetic_order": "none"}, "notes_on_the_results": {"notes": ["The direction of the lowest principal value lies 28° from b.", "The conductivity would be 9% higher without four-phonon scattering, and unchanged in the relaxation-time approximation.", "Our own correction for the longest sound waves, which phono3py's mesh samples poorly, gives 10% of the conductivity.", "By the fitted force constants, the lowest optical mode at Γ is 73 cm⁻¹, with 33% of its kinetic energy on Se (14% on Se3 and 10% on Se1), 30% on Te, 22% on Zn and 16% on Ga; and the lowest mode of the waves that double the cell, at q = (1/2, 1/2, 0), is 43 cm⁻¹, with 32% of its kinetic energy on Te, 30% on Se (17% on Se3), 27% on Ga (18% on Ga2) and 12% on Zn. A mode can be low because its atoms are heavy, so these shares needn't show which atom is held most loosely.", "A separate calculation of its harmonic spectrum, by frozen waves, found no imaginary mode at its own wavevectors."]}, "run_times": {"this_property": ["Drawing of randomly displaced supercells: 1 s on 4 vCPUs (AMD EPYC).", "r²SCAN+rVV10 single point, 200 runs: from 5 s (28 atoms, 12 k-points) to 20 s (35 atoms, 12 k-points) on 16 vCPUs (AMD EPYC), summing to 36 min.", "r²SCAN+rVV10 single point, 100 runs: from 14 s (21 atoms, 9 k-points) to 26 s (28 atoms, 9 k-points) on 4 vCPUs (AMD EPYC), summing to 32 min.", "r²SCAN DFPT permittivity and Born charges with their ground state (7 atoms, 100 k-points, 294-point k-mesh for the density and further k-points of its own for the field's response): 98 s on 16 vCPUs (AMD EPYC).", "phono3py and FourPhonon, phonon Boltzmann transport with three-phonon scattering and randomly sampled four-phonon processes, after a fit of force constants to given forces (7 atoms, 1,573 three-phonon q-points): 13 min on 16 vCPUs (AMD EPYC).", "Together these used 15 vCPU-hours."]}}